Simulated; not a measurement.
{"formula": "RbKS2", "space_group": "P-62m", "property": "effective masses", "method": {"name": "r²SCAN+rVV10 without spin–orbit coupling or phonons, as the bare bands' conductivity masses, averaged over each edge's carriers at 300 K", "program": "The DFT code and BoltzTraP2 26.3.1", "known_error": "We have no test on bands as narrow as its holes', whose masses depend strongly on the functional, and whose real carriers often hop as small polarons, while in our tests the electrons' masses of 12 semiconductors were 8% off HSE06's."}, "notes": ["A carrier's mass is the harmonic mean over directions.", "The distance to the next band is the least at one k-point, among the states within 0.1 eV of the edge.", "Spin–orbit coupling splits a degenerate valence top, and can make the holes' density-of-states mass lighter.", "The remaining notes are on the crystal's structure and ground state.", "The gap in r²SCAN+rVV10 is typically 20 to 30% too narrow, by our tests."], "values": {"electron_mass_mₑ": 0.53, "electron_masses_by_direction_mₑ": {"in the ab plane": 1.4, "along c": 0.24}, "electron_density_of_states_mass_mₑ": 0.73, "effective_density_of_conduction_states_at_300_K_per_cm3": 1.6e+19, "conduction_bottom_at": "A", "distance_to_the_next_conduction_band_eV": 0.1, "hole_mass_mₑ": 3.0, "hole_masses_by_direction_mₑ": {"in the ab plane": 5.5, "along c": 1.6}, "hole_density_of_states_mass_mₑ": 4.7, "effective_density_of_valence_states_at_300_K_per_cm3": 2.6e+20, "valence_top_at": "Γ", "distance_to_the_next_valence_band_eV": 0.0}, "structure": {"cell": {"a": 8.584, "c": 5.993}, "sites": [["Rb", "3f", 0.363, 0, 0], ["K", "3g", 0.6941, 0, 0.5], ["S", "2e", 0, 0, 0.1778], ["S", "4h", "1/3", "2/3", 0.3225]], "relaxed_in": "r²SCAN+rVV10", "starting_structure": "a calculated one from the Open Quantum Materials Database"}, "ground_state": {"method": "r²SCAN+rVV10", "program": "dft", "energy_above_hull_meV_per_atom": 0, "magnetic_order": "none"}, "notes_on_the_results": {"notes": ["Two bands meet at the valence top, to within 5 meV."]}, "run_times": {"this_property": ["r²SCAN+rVV10 single point with band energies (12 atoms, 36 k-points, bands at 20 k-points): 13 s on 4 vCPUs (Intel Xeon).", "r²SCAN+rVV10 single point with band energies, 5 runs (12 atoms, 36 k-points): from 8 s (bands at 68 k-points) to 18 s (bands at 158 k-points) on 16 vCPUs, summing to 64 s.", "BoltzTraP2, band interpolation and Boltzmann transport (12 atoms, 9 bands, 320 irreducible k-points): 11 s on 4 vCPUs (Intel Xeon).", "Together these used 19 vCPU-minutes."]}}